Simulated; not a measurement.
{"formula": "Sr2MgReO6", "space_group": "C2/m", "property": "surface energy and work function", "of": {"face": "(2 0 -1)", "termination": "half a plane of Mg, with SrO2 at 1.10 Å beneath it as cut"}, "method": {"name": "r²SCAN on a slab", "program": "dft", "known_error": "In our r²SCAN tests on four faces of Fe and Ni, work functions were 0.25 to 1.0 eV too low, and Fe's mean surface energy matched measurement; other magnets' are untested."}, "notes": ["The slab was started in the crystal's magnetic order, and no other was tried at the face.", "The surface stress is rough: in our test on one face of a metal, it went from 0.8 to 1.9 N/m with the mesh and the thickness.", "The moments are sizes, for each element's outermost atoms, however deep those lie. Each is within a sphere whose radius is about 0.4 of its atom's shortest bond, so a change in that bond at the face changes the value by that alone.", "The cut leaves half of one plane on each side, and a face that ends in a whole plane can have very different values.", "The cut breaks 22.3 Sr–O (2.67 to 3.02 Å) and 11.2 Mg–O (2.05 Å) bonds per nm², for the two new faces together.", "The slab is bare and stoichiometric. A learned potential (PET-OMat) chose its cut and starting positions, from which r²SCAN relaxed it. A reconstruction may have been missed, and no other thickness was tried.", "The values leave out spin–orbit coupling.", "The remaining notes are on the crystal's structure and ground state.", "Without a U, r²SCAN can turn an insulating oxide or halide with moments into a metal.", "The magnetic orders were compared without spin–orbit coupling, which is strong on Re, and can change which is lowest.", "r²SCAN can give a metal moments that are too large, or that the real one lacks, and can choose the wrong order."], "structure": {"cell": {"a": 9.651, "b": 5.559, "c": 5.601, "beta": 125.41}, "sites": [["Sr", "4i", 0.2499, 0, 0.749], ["Mg", "2a", 0, 0, 0], ["Re", "2d", 0, 0.5, 0.5], ["O", "4i", 0.2586, 0, 0.2182], ["O", "8j", 0.0206, 0.2582, 0.2795]], "relaxed_in": "r²SCAN", "starting_structure": "a measured one from the Crystallography Open Database", "slab": {"atoms": 80, "thickness_A": 18.2, "surface_cell": {"a": 5.56, "b": 9.66, "gamma": 90.0}}}, "values": {"surface_energy_J_per_m2": 1.38, "work_function_eV": 2.05, "tensile_surface_stress_averaged_over_directions_N_per_m": -0.9, "outer_atoms_move_out_from_slab_middle_A": {"Mg": -0.31}, "moment_within_spheres_of_topmost_atoms_μB": {"Re": 0.37}, "their_moment_within_spheres_in_the_crystal_μB": {"Re": 0.47}}, "ground_state": {"method": "r²SCAN", "program": "dft", "energy_above_hull_meV_per_atom": 0, "magnetic_order": "ferromagnetic"}, "notes_on_the_results": {"notes": ["Another cut of this face gives 1.39 J/m², as the mean of its two sides.", "The remaining notes are on the crystal's structure and ground state.", "The crystal's relaxation began in space group I4/mmm with 10 atoms in the primitive cell, and didn't keep that symmetry.", "The ground state's Fermi level lies about 0.5 eV above a gap of about 1.9 eV, with 1 electron between them for every 10 atoms."]}, "run_times": {"this_property": ["The learned potential PET-OMat, first guess at the structure, which DFT may not use (40 atoms): 12 s on 4 vCPUs (Intel Xeon).", "The learned potential PET-OMat, screening and relaxations of candidate slabs, 5 runs: from 11 s (at most 96 atoms) to 11 min (at most 172 atoms, 9 faces) on 16 vCPUs (AMD EPYC), summing to 28 min.", "r²SCAN relaxation in a fixed cell, 5 runs (spin-polarised, cell with vacuum): from 3.1 min (40 atoms, 49 k-points, 6 steps) to 14 min (120 atoms, 14 k-points, 15 steps) on 16 vCPUs, summing to 41 min.", "r²SCAN single point, 9 runs (spin-polarised): from 2.4 min (40 atoms, 400 k-points) to 7.0 min (160 atoms, 20 k-points, cell with vacuum) on 16 vCPUs (AMD EPYC), summing to 38 min.", "Together these used 28 vCPU-hours.", "These runs were for 5 cuts of its faces together."]}}